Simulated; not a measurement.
{"formula": "Ba2MgWN4", "space_group": "Pmmn", "property": "band gap under pressure", "method": {"name": "r²SCAN, from cells of slightly less and more volume with the shape and atoms relaxed, at 0 K", "program": "dft", "known_error": "In our tests of r²SCAN on nine mostly stiff crystals without moments, the gap's dE/d ln V was on average 1.0 eV from the measured one and its dE/dP 7 meV per GPa, though a soft crystal's error per GPa can be many times that."}, "notes": ["The slopes leave out spin–orbit coupling, which can change them.", "The remaining notes are on the crystal's structure and ground state.", "The gap in r²SCAN is typically 20 to 30% too narrow, by our tests."], "caution": "Some of these results are doubtful; see the notes after them.", "values": {"gap_slope_with_pressure_meV_per_GPa": 16.2, "gap_slope_with_log_volume_eV": -1.41, "least_direct_gap_slope_with_log_volume_eV": -1.13, "hydrostatic_bulk_modulus_GPa": 87.3}, "structure": {"origin_choice": 2, "cell": {"a": 6.089, "b": 7.202, "c": 6.541}, "sites": [["Ba", "4e", 0.25, -0.0004, 0.2453], ["Mg", "2a", 0.25, 0.25, 0.6912], ["W", "2b", 0.25, 0.75, 0.6872], ["N", "4e", 0.25, 0.5237, 0.8342], ["N", "4f", 0.5078, 0.25, 0.4851]], "relaxed_in": "r²SCAN", "starting_structure": "a calculated one from the Alexandria database"}, "ground_state": {"method": "r²SCAN", "program": "dft", "energy_above_hull_meV_per_atom": 39, "band_gap_eV": 1.64, "band_gap_with_spin_orbit_eV": 1.64, "magnetic_order": "none"}, "notes_on_the_results": {"notes": ["With 2% less and more volume (steps of 0.02 in ln V), and the shape and atoms relaxed, the pressure changes by +1.83 and −1.66 GPa, which is a bulk modulus of 87.3 GPa. Each 1% of volume changes a by 0.30%, b by 0.43% and c by 0.26%.", "The r²SCAN gap changes by +27 meV when squeezed and by −29 meV when stretched, so dE/d ln V is −1.41 eV and dE/dP is 16.2 meV per GPa.", "The least direct gap changes by +22 meV when squeezed and by −23 meV when stretched, so its dE/d ln V is −1.13 eV and its dE/dP is 13.0 meV per GPa.", "In this method a strain lowers the structure's energy, so it is mechanically unstable, and these results are for it with its symmetry kept."]}, "run_times": {"this_property": ["r²SCAN relaxation in a fixed cell, 6 runs (16 atoms, 150 k-points): from 10 s (1 step) to 31 s (6 steps) on 16 vCPUs (AMD EPYC), summing to 1.9 min.", "r²SCAN single point with band energies, 3 runs (16 atoms, 36 k-points, bands at 49 k-points): 7 s each on 16 vCPUs (AMD EPYC), summing to 21 s.", "Together these used 35 vCPU-minutes."]}}